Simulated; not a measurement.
{"formula": "Ba2ZnF6", "space_group": "I4/mmm", "property": "point defect", "of": {"defect": "La on Ba's site"}, "method": {"name": "r²SCAN supercell at one k-point, searched from several starting structures in PBEsol, corrected for its size, and set against HSE06's band edges", "program": "VASP 6.6.1, with our DFT code for the band edges and the permittivity, and pydefect 0.10.1 for the correction", "known_error": "Twenty donors' levels were 0.15 eV from measured ones on average, but the seven deeper than 0.1 eV were 0.4 off and the worst 1.4; formation energies were 0.5 eV off for Schottky and Frenkel pairs, nearly all in halides, and a like calculation of neutral oxygen vacancies was 0.8 eV off."}, "notes": ["Charges from +1 to −1 were calculated, in a supercell of 81 atoms whose images lie 11.8 Å apart. There, at one mean-value k-point, away from Γ, VASP relaxed twelve defect structures with PBEsol, and then, with r²SCAN, the best at each charge that the defect held. A relaxation stops, often at its first step in the second functional, once it is predicted to gain under 4 meV more in the first or 8 meV in the second, and that gain is counted. One that runs out of steps may have up to 50 meV left. The size correction (after Kumagai and Oba) uses a static permittivity of 14.6 to 15.9 by axis.", "This La has its usual valence at a charge of +1, so at −1 the last electrons may be trapped on the host's atoms beside it. Only the nearest neighbours are listed, so longer bonds may be left out.", "The remaining notes are on the crystal's structure and ground state.", "The gap of a halide in r²SCAN is typically 25 to 35% too narrow, by our tests."], "caution": "Some of these results are doubtful; see the notes after them.", "structure": {"cell": {"a": 4.122, "c": 15.965}, "sites": [["Ba", "4e", 0, 0, 0.3496], ["Zn", "2a", 0, 0, 0], ["F", "4c", 0, 0.5, 0], ["F", "4d", 0, 0.5, 0.25], ["F", "4e", 0, 0, 0.1212]], "relaxed_in": "r²SCAN", "starting_structure": "a calculated one from the Materials Project"}, "values": {"stable_charges": null, "transition_levels": null}, "ground_state": {"method": "r²SCAN", "program": "our DFT code", "energy_above_hull_meV_per_atom": 4, "magnetic_order": "none"}, "notes_on_the_results": {"notes": ["The band edges are HSE06's, by our DFT code, 7.3 eV apart. Aligned by the mean electrostatic potential, HSE06's valence-band top lies 1.30 eV below r²SCAN's, and its conduction-band bottom 0.38 eV above r²SCAN's, whose gap is 5.65 eV with the supercell's settings. Unless it is said below, a deep level stays put while those edges move, so its depth changes by that edge's shift.", "The defect's levels aren't settled, since at a charge of −1 the whole cell rearranged. Started from the same rearrangement, the perfect supercell gains nothing that matters in PBEsol, so the rearrangement is the defect's own, and reaches too far for this cell.", "The study goes on without counting those runs of the defect, so none of the numbers below is settled. As the Fermi level rises through the gap, the defect's charge goes from +1 to −1. (+1/−1) lies 5.41 eV above the valence-band top and 1.93 eV below the conduction-band bottom. It takes more than one electron at once (negative U), and there the charge 0 lies 0.14 eV higher with its electron self-trapped (and its self-interaction taken out). A missing state could only deepen the donor level.", "At a charge of +1, it has 8 F at 2.35 to 2.55 Å, where Ba had 12 F at 2.60 to 3.16 Å (of which 4 F are now 3.85 Å away), and lies 0.5 Å off the site. At a charge of −1, it has 9 F at 2.34 to 2.90 Å, where Ba had 12 F at 2.60 to 3.16 Å (of which 3 F are now 3.83 to 4.23 Å away), and lies 0.4 Å off the site, and one F atom has moved 2.8 Å off its site.", "Formation energy, not settled: −0.62 eV with the Fermi level in mid-gap (−4.29 eV at the valence-band top and −0.81 eV at the conduction-band bottom), under the conditions of growth that favour the defect most, with chemical potentials, counted from the elements at 0 K, of −6.28 eV for La and −4.64 eV for Ba, in equilibrium with elemental Zn, solid BaF₂ from the Materials Project, solid Ba₆Zn₇F₂₆ from the Materials Project and solid Ba₄La₃F₁₇ (structure by analogy). Where the energy is below zero, the defect would form until it had moved the Fermi level. These energies put the crystal 4 meV per atom above its competing phases of other formulas, which is within the functional's error, so it is taken as level with them, which narrows the chemical potentials' range or fixes them.", "At a charge of 0 the defect can capture a hole from the valence-band top, which frees 5.55 eV. Its luminescence isn't settled, since its levels aren't, so these numbers are only for information. The atoms then move, by 7.3 amu^½ Å in mass-weighted distance, and give 2.01 eV to phonons, so the emission peaks at 3.54 eV. Of that relaxation, 0.66 eV is the correction for the cell's size, mostly for the ions' polarisation beyond it. The motion and its forces are only those within the cell. By the forces that set off that motion, the phonons' mean energy is 36 meV, and so the Huang–Rhys factor is 56. That makes the band 0.63 eV wide at half its height in the cold, and 0.81 eV at 300 K. The two states' parabolas cross 1.6 eV up, which is the classical barrier to capture without light. Any error in HSE06's gap passes into these energies. This capture is at the level (+1/0), 5.55 eV above the valence-band top and 1.79 eV below the conduction-band bottom. That isn't among the levels above, since the state at a charge of 0 misses being stable by 0.14 eV where it comes nearest. In that state the electron traps itself. 100% of its orbital is on one La. The La's 9 bonds to F, of 2.35 to 3.14 Å, lengthen by between 0.20 and 0.40 Å. The La moves 0.36 Å relative to those neighbours.", "At a charge of −1 at least one starting structure didn't settle, or rearranged the whole cell, and is left out. Where La has a partly filled d or f shell, its levels are less sure, since r²SCAN misplaces such a shell.", "Another form of this crystal is 5 meV per atom lower, so this one may be unstable to a distortion that this supercell can't hold."]}, "run_times": {"this_property": ["Our DFT code, r²SCAN single point (9 atoms, 64 k-points): 5 s on 4 vCPUs (AMD EPYC).", "Our DFT code, HSE06 single point with band energies (9 atoms, 75 k-points, bands at 1 k-point): 26 s on 16 vCPUs (AMD EPYC).", "Our DFT code, r²SCAN single point with band energies (9 atoms, 147 k-points, bands at 4 k-points): 6 s on 4 vCPUs (AMD EPYC).", "Our DFT code, r²SCAN DFPT Γ-point phonons, permittivity and Born charges with their ground state (9 atoms, 64 k-points, further k-points of its own for the field's response): 30 s on 4 vCPUs (AMD EPYC).", "pydefect, finite-size charge corrections, 13 runs: 2 to 3 s each on 4 vCPUs, summing to 35 s.", "Its runs, timed or not, include those on the perfect crystal, and any on an element, but not those behind its hull of competing phases."]}}